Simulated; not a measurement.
{"formula": "Ni14RuIr", "space_group": "Amm2", "property": "magnetic ground state among collinear orders", "method": {"name": "r²SCAN", "program": "dft", "known_error": "On metals of V to Ni other than oxides and halides in our tests, it told rightly whether a magnet has a net moment or is an antiferromagnet in 82 of 96, made strong magnets' net moments 14% too large on average, and gave moments to 13 of 22 that have no magnetic order. Its competing phases and elements may have used any of our builds. Put on one zero, their energies agreed within 0.13 meV per atom in nine of ten, but about one magnetic run in fifty ended in another state."}, "notes": ["The moments are spins alone, and a site's is that within a sphere whose radius is about 0.4 of its atom's shortest bond.", "A label such as Ni1 counts that element's sites, in the structure's order.", "The values with spin–orbit coupling rest on a further run, with no atom moved and the spins started along c. All the others leave it out.", "Moments that are too large can reverse the polarisation's sign, as they do in iron.", "In our tests r²SCAN made most magnetic metals' net moments too large, a few by over half. A weak moment can be several times too large, and even a large one may not be real.", "The magnetic orders were compared without spin–orbit coupling, which is strong on Ru, and can change which is lowest."], "caution": "Some of these results are doubtful; see the notes after them.", "values": {"magnetic_order": "ferromagnetic", "kind_of_order_is_decided_in_this_method": true, "net_moment_μB_per_formula_unit": 11.22, "magnetisation_T": 0.74, "site_moments_μB": {"Ni1": 0.74, "Ni2": 0.76, "Ni3": 0.88, "Ni4": 0.89, "Ni5": 0.84, "Ni6": 0.62, "Ni7": 0.75, "Ru": 0.75, "Ir": 0.39}, "spin_polarisation_at_fermi_level_percent": -64, "with_spin_orbit": {"sizes_of_spin_moments_μB": {"Ni": {"from": 0.64, "to": 0.9}, "Ru": 0.83, "Ir": 0.42}, "net_spin_moment_μB_per_formula_unit": 11.58}, "without_it_on_the_same_k_points": {"sizes_of_spin_moments_μB": {"Ni": {"from": 0.65, "to": 0.91}, "Ru": 0.86, "Ir": 0.44}, "net_spin_moment_μB_per_formula_unit": 11.77}, "list_of_orders": [{"order": "parallel spins", "energy_meV_per_magnetic_atom": 0}, {"order": "no moments", "energy_meV_per_magnetic_atom": 87}]}, "structure": {"cell": {"a": 8.167, "b": 5.018, "c": 8.665}, "sites": [["Ni", "2a", 0, 0, 0], ["Ni", "2a", 0, 0, 0.5002], ["Ni", "4c", 0.2458, 0, 0.1661], ["Ni", "4c", 0.2459, 0, 0.6654], ["Ni", "4d", 0, 0.25, 0.2498], ["Ni", "4e", 0.5, 0.2492, 0.0841], ["Ni", "8f", 0.2443, 0.249, 0.4174], ["Ru", "2b", 0.5, 0, 0.3357], ["Ir", "2b", 0.5, 0, 0.8354]], "relaxed_in": "r²SCAN", "starting_structure": "a calculated one from the Alexandria database"}, "ground_state": {"method": "r²SCAN", "program": "dft", "energy_above_hull_meV_per_atom": 58}, "notes_on_the_results": {"notes": ["By their coarse meshes of k-points, the list's energies can be several meV off.", "The polarisation is averaged over about 0.1 eV, and is negative since it favours the minority spin.", "This is the lowest state found from 13 collinear starts. The list's distances and energies, per Ni or Ru atom, are from rougher runs with fewer k-points, on the structure relaxed from parallel spins. With the two compared states relaxed and with the full k-points, the best other state lies 82 meV per Ni or Ru atom higher."]}}